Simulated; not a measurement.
{"formula": "Tl3Al2(PO4)3", "space_group": "Pnma", "property": "electric field gradients and quadrupole couplings", "method": {"name": "r²SCAN", "program": "dft", "known_error": "In our tests on 74 crystals, 83 quadrupole couplings of various elements lay typically 10% from the measured ones, and within 25% four times in five, though small ones can be far off."}, "notes": ["The gradients are for atoms at rest. Vzz is the tensor's principal value of largest size. A coupling is the size of eQVzz/h, for the isotope's tabulated quadrupole moment Q (Stone, IAEA, INDC(NDS)-0833, 2021). A site's number counts its element's sites in the structure's order.", "Spin–orbit coupling is left out, which can move the gradients at and beside Tl. In our tests it moved some heavy elements' by next to nothing, and Bi's in Bi₂Se₃ by over half.", "We haven't compared a gradient at Tl1 and Tl2 with measurement, so the known error doesn't cover it.", "The remaining notes are on the crystal's structure and ground state.", "A measured crystal that otherwise matches it is reported with a distortion to a lower symmetry, which the calculated one lacks.", "The gap in r²SCAN is typically 20 to 30% too narrow, by our tests.", "With spin–orbit coupling a gap in r²SCAN is usually too narrow, so it needn't be nearer the real one than the gap without."], "caution": "Some of these results are doubtful; see the notes after them.", "values": {"sites": {"Tl1": {"Vzz_1e21_V_per_m2": 4.51, "asymmetry": 0.81}, "Tl2": {"Vzz_1e21_V_per_m2": 4.5, "asymmetry": 0.68}, "Al": {"Vzz_1e21_V_per_m2": -0.141, "asymmetry": 0.45, "Vzz_axis": "at 28° to its shortest bond (to O)", "isotope": "27Al", "quadrupole_coupling_size_MHz": 0.502, "highest_NQR_line_MHz": 0.145}, "P1": {"Vzz_1e21_V_per_m2": -2.87, "asymmetry": 0.57}, "P2": {"Vzz_1e21_V_per_m2": -0.8, "asymmetry": 0.44}, "O1": {"Vzz_1e21_V_per_m2": 8.02, "asymmetry": 0.1, "isotope": "17O", "quadrupole_coupling_size_MHz": 4.97, "highest_NQR_line_MHz": 1.49}, "O2": {"Vzz_1e21_V_per_m2": 7.98, "asymmetry": 0.1, "isotope": "17O", "quadrupole_coupling_size_MHz": 4.94, "highest_NQR_line_MHz": 1.48}, "O3": {"Vzz_1e21_V_per_m2": 9.67, "asymmetry": 0.22, "isotope": "17O", "quadrupole_coupling_size_MHz": 5.99, "highest_NQR_line_MHz": 1.78}, "O4": {"Vzz_1e21_V_per_m2": 8.93, "asymmetry": 0.22, "isotope": "17O", "quadrupole_coupling_size_MHz": 5.53, "highest_NQR_line_MHz": 1.64}, "O5": {"Vzz_1e21_V_per_m2": 9.84, "asymmetry": 0.4, "isotope": "17O", "quadrupole_coupling_size_MHz": 6.09, "highest_NQR_line_MHz": 1.77}, "O6": {"Vzz_1e21_V_per_m2": 10.2, "asymmetry": 0.44, "isotope": "17O", "quadrupole_coupling_size_MHz": 6.28, "highest_NQR_line_MHz": 1.82}, "O7": {"Vzz_1e21_V_per_m2": 9.75, "asymmetry": 0.49, "isotope": "17O", "quadrupole_coupling_size_MHz": 6.03, "highest_NQR_line_MHz": 1.73}}}, "structure": {"cell": {"a": 6.124, "b": 17.843, "c": 10.421}, "sites": [["Tl", "4c", 0.2237, 0.25, 0.1427], ["Tl", "8d", 0.2319, 0.1417, 0.8415], ["Al", "8d", 0.239, 0.5827, 0.917], ["P", "4c", 0.2322, 0.25, 0.5048], ["P", "8d", 0.2485, 0.54, 0.6269], ["O", "4c", 0.0217, 0.25, 0.5837], ["O", "4c", 0.4395, 0.25, 0.5869], ["O", "8d", 0.0416, 0.5739, 0.57], ["O", "8d", 0.0685, 0.096, 0.0934], ["O", "8d", 0.2027, 0.5377, 0.0697], ["O", "8d", 0.2329, 0.5285, 0.7723], ["O", "8d", 0.2349, 0.1823, 0.4109]], "relaxed_in": "r²SCAN", "starting_structure": "a measured one from the Crystallography Open Database"}, "ground_state": {"method": "r²SCAN", "program": "dft", "energy_above_hull_meV_per_atom": 0, "magnetic_order": "none"}, "notes_on_the_results": {"notes": ["By Löwdin's projections, Al's p orbital along the axis of Vzz holds 0.39 electrons, and the two across it 0.40 each on average. These counts move charge from anions to cations, so they compare only between sites with like neighbours, and to about 0.03 electron. In our tests an imbalance of under 0.2 electron followed the gradient poorly.", "Where the asymmetry is near 1, Vzz's sign and axis say little.", "The remaining notes are on the crystal's structure and ground state.", "The crystal's relaxation began in space group Pna2_1 with 80 atoms in the primitive cell, and ended within 0.03 Å of the higher symmetry of space group Pnma.", "The ground state's band edges weren't searched for again with spin–orbit coupling, so its gap with that may be too wide."]}, "run_times": {"this_property": ["r²SCAN single point with electric field gradients (80 atoms, 36 k-points): 69 s on 16 vCPUs (Intel Xeon).", "r²SCAN single point (80 atoms, 36 k-points): 91 s on 16 vCPUs (Intel Xeon).", "Together these used 43 vCPU-minutes."]}}